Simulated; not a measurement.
{"formula": "V4Co5As5", "space_group": "I-4", "property": "Bader charges", "method": {"name": "r²SCAN, with Bader's analysis of the density", "program": "our DFT code", "known_error": "In our tests on over 100 crystals, our DFT code's and VASP's mean charges of an element differed by 0.01 e in the median, and by about 0.3 e at most, in perchlorates, where our DFT code's match a calculation with all the electrons."}, "notes": ["Sites are numbered by element in the order of the structure's list, and are given only where an element's atoms differ by 0.05 e or more.", "A Bader charge is not an oxidation state: in a salt it's usually smaller, and in an alloy it also counts how the atoms share the space.", "Our own script averages the atoms' charges, and gives any maximum of the density on a bond between two like atoms of a non-metal or metalloid to those atoms."], "values": {"mean_charges_e": {"V": 1.17, "Co": -0.4, "As": -0.54}, "charges_of_unlike_sites_e": {"Co1": -0.53, "Co2": -0.37}, "mean_basin_volumes_Å3": {"V": 10.0, "Co": 12.8, "As": 19.3}}, "structure": {"cell": {"a": 8.567, "c": 5.46}, "sites": [["V", "8g", 0.0986, 0.201, 0.2541], ["Co", "2a", 0, 0, 0], ["Co", "8g", 0.1066, 0.7109, 0.4824], ["As", "2c", 0, 0.5, 0.25], ["As", "8g", 0.0922, 0.2115, 0.7551]], "relaxed_in": "r²SCAN", "starting_structure": "a calculated one from the Open Quantum Materials Database"}, "ground_state": {"method": "r²SCAN", "program": "our DFT code", "energy_above_hull_meV_per_atom": 0, "magnetic_order": "none"}, "notes_on_the_results": {"notes": ["The remaining notes are on the crystal's structure and ground state.", "At its size, the gap in r²SCAN is typically 20 to 40% too narrow, by our tests, and can be under half the real one."]}, "run_times": {"this_property": ["Our DFT code, r²SCAN single point with Bader charges (14 atoms, 180 k-points): 82 s on 4 vCPUs (AMD EPYC)."]}}